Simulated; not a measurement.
{"formula": "LaCrSe3", "space_group": "Pnma", "property": "effective masses", "method": {"name": "r²SCAN without spin–orbit coupling or phonons, as the bare bands' conductivity masses, averaged over each edge's carriers at 300 K", "program": "The DFT code and BoltzTraP2 26.3.1", "known_error": "We have no test on magnets, whose masses depend strongly on the functional."}, "notes": ["A carrier's mass is the harmonic mean over directions.", "The distance to the next band is the least at one k-point, among the states within 0.1 eV of the edge.", "The moments are held in their order, which a real crystal may have lost at 300 K. Another order, even of nearly the same energy, can halve or double a heavy mass.", "The remaining notes are on the crystal's structure and ground state.", "r²SCAN can choose the wrong magnetic order, or give one to a crystal that really has none."], "caution": "Some of these results are doubtful; see the notes after them.", "values": {"electron_mass_mₑ": 0.66, "electron_masses_by_direction_mₑ": {"along b": 0.45, "along a": 0.75, "along c": 0.98}, "electron_density_of_states_mass_mₑ": 0.7, "effective_density_of_conduction_states_at_300_K_per_cm3": 1.5e+19, "distance_to_the_next_conduction_band_of_its_spin_eV": 0.27, "hole_mass_mₑ": 0.46, "hole_masses_by_direction_mₑ": {"along b": 0.31, "along a": 0.37, "along c": 1.6}, "hole_density_of_states_mass_mₑ": 0.55, "effective_density_of_valence_states_at_300_K_per_cm3": 1e+19, "distance_to_the_next_valence_band_of_its_spin_eV": 0.08}, "structure": {"cell": {"a": 8.256, "b": 3.997, "c": 13.824}, "sites": [["La", "4c", 0.091, 0.25, 0.1717], ["Cr", "4c", 0.3394, 0.25, 0.9482], ["Se", "4c", 0.1931, 0.25, 0.788], ["Se", "4c", 0.3396, 0.25, 0.5054], ["Se", "4c", 0.487, 0.25, 0.1066]], "relaxed_in": "r²SCAN", "starting_structure": "a calculated one from the Materials Project"}, "ground_state": {"method": "r²SCAN", "program": "dft", "energy_above_hull_meV_per_atom": 0, "magnetic_order": "antiferromagnetic"}, "notes_on_the_results": {"notes": ["The gap of these bands, 0.34 eV, is well under HSE06's, 0.60, but HSE06 can overstate the gaps of such compounds, so either may be the nearer.", "The real crystal may be a metal, without these band edges.", "The magnetic cell is twice as large as the crystal's primitive cell. That folds the bands, so the next band can be the same one, brought from another wavevector.", "The remaining notes are on the crystal's structure and ground state.", "Without a U, the gap in r²SCAN of a compound with moments on an open d shell can be several times too narrow."]}, "run_times": {"this_property": ["r²SCAN single point with band energies, 10 runs (40 atoms, 48 k-points, spin-polarised): from 83 s (bands at 23 k-points) to 5.2 min (bands at 160 k-points) on 16 vCPUs (AMD EPYC), summing to 38 min.", "BoltzTraP2, band interpolation and Boltzmann transport (40 atoms, 14 bands, 623 irreducible k-points): 12 s on 4 vCPUs (AMD EPYC).", "Together these used 10 vCPU-hours."]}}